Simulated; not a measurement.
{"formula": "C20H24N2", "space_group": "P-1", "property": "orbital make-up of the electronic states", "method": {"name": "r²SCAN+rVV10, with Löwdin's projections of the states", "program": "our DFT code", "known_error": "In our tests on 61 crystals, our DFT code and VASP agreed within 0.05 eV on a centre and 1 point on a share nine times in ten, but another choice of orbitals often changes a share by 10 to 60% of itself, and typically moves a centre by 0.1 eV, or by 0.3 for an early metal's d and 0.7 for a metal's p."}, "notes": ["Our DFT code projects the states on free atoms' orbitals, made orthogonal by Löwdin's method, and our own script averages over energy, so counts and shares are approximate.", "A shell's centre is the mean energy of the middle 80% of its filled states, over all its element's atoms, and its marks are the means around their 10% and 90% points. Its count includes its share of the bonds, so a formally empty shell has one too.", "What a shell has below the lowest energy that is counted, as in the 2s bands of N, O and F, is left out, so its count can be short.", "Energies are from the valence-band top, and states are counted down to −12 eV. A shell may have gaps between its marks, so its centre is a mean and needn't be a level. Weight in a distant band can pull a mark far out, and the centre too.", "The shares of the highest filled and the lowest empty state are means over any states that are degenerate with them. Those within 0.3 eV can differ, since a flatter band nearby can outweigh that state.", "The rest of the states lies in shells that aren't named, such as most elements' outer s, or in no orbital, as between the atoms.", "The remaining notes are on the crystal's structure and ground state.", "In a crystal of molecules, the gap in r²SCAN+rVV10 was typically 35 to 45% narrower than by G₀W₀ in our tests."], "values": {"filled_shells": {"C 2p": {"electrons_per_atom": 2.9, "centre_eV": -4.74, "lower_mark_eV": -8.4, "upper_mark_eV": -1.2}, "H 1s": {"electrons_per_atom": 0.7, "centre_eV": -5.05, "lower_mark_eV": -8.4, "upper_mark_eV": -3.1}, "N 2p": {"electrons_per_atom": 3.5, "centre_eV": -3.76, "lower_mark_eV": -8.7, "upper_mark_eV": -0.6}}, "shares_within_0.3_eV_of_the_valence_band_top_percent": {"C 2p": 70, "N 2p": 21, "H 1s": 3, "the rest": 6}, "shares_within_0.3_eV_of_the_conduction_band_bottom_percent": {"N 2p": 48, "C 2p": 42, "H 1s": 5, "the rest": 4}, "shares_of_the_highest_filled_state_percent": {"C 2p": 67, "N 2p": 24, "H 1s": 2, "the rest": 7}, "shares_of_the_lowest_empty_state_percent": {"N 2p": 48, "C 2p": 42, "H 1s": 6, "the rest": 5}}, "structure": {"cell": {"a": 7.45, "b": 7.572, "c": 7.988, "alpha": 71.12, "beta": 84.82, "gamma": 70.49}, "sites": [["C", "2i", 0.0724, 0.2505, 0.4953], ["C", "2i", 0.0763, 0.4215, 0.0621], ["C", "2i", 0.1815, 0.095, 0.2521], ["C", "2i", 0.1903, 0.0831, 0.4306], ["C", "2i", 0.2469, 0.4713, 0.0911], ["C", "2i", 0.2868, 0.9576, 0.9982], ["C", "2i", 0.2957, 0.9408, 0.1894], ["C", "2i", 0.3143, 0.9131, 0.5449], ["C", "2i", 0.4206, 0.7759, 0.3077], ["C", "2i", 0.4296, 0.7604, 0.4849], ["H", "2i", 0.0755, 0.6956, 0.5512], ["H", "2i", 0.0742, 0.2044, 0.6396], ["H", "2i", 0.1275, 0.3749, 0.4486], ["H", "2i", 0.1514, -0.0493, 0.9624], ["H", "2i", 0.2049, 0.5873, 0.1541], ["H", "2i", 0.3072, 0.5321, 0.9644], ["H", "2i", 0.3025, 0.096, 0.9108], ["H", "2i", 0.3213, 0.9036, 0.6826], ["H", "2i", 0.353, 0.3414, 0.1742], ["H", "2i", 0.4008, 0.8372, 0.9692], ["H", "2i", 0.5133, 0.6591, 0.2586], ["H", "2i", 0.4718, 0.3692, 0.4256], ["N", "2i", 0.0492, 0.2553, 0.1333]], "relaxed_in": "r²SCAN+rVV10", "starting_structure": "a measured one from the Crystallography Open Database"}, "ground_state": {"method": "r²SCAN+rVV10", "program": "our DFT code", "energy_above_hull_meV_per_atom": 134, "magnetic_order": "none"}, "notes_on_the_results": {"notes": ["The remaining notes are on the crystal's structure and ground state.", "Its volume ends 7% smaller than in the measured structure from which it began. The calculation leaves out thermal and zero-point expansion."]}, "run_times": {"this_property": ["Our DFT code, r²SCAN+rVV10 single point with density of states (46 atoms, 4×4×4 k-mesh, 8×8×8 k-mesh for the density of states): 87 s on 16 vCPUs (AMD EPYC)."]}}